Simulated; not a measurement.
{"formula": "KCu2PdBr8", "space_group": "P-1", "property": "orbital make-up of the electronic states", "method": {"name": "r²SCAN+U+rVV10 (U = 3 eV on Cu), with Löwdin's projections of the states", "program": "our DFT code", "known_error": "In our tests on eleven compounds of Cr to Ni, VASP's U, which acts on other orbitals than our DFT code's, gave the d states 1 to 9 points more of the valence edge, in one made the lowest empty state another band's, and moved the d states' centre up by up to 0.4 eV and the anion's p down by up to 0.6 in the five where those were compared, while another choice of orbitals often changes a share by 10 to 60% of itself."}, "notes": ["Our DFT code projects the states on free atoms' orbitals, made orthogonal by Löwdin's method, and our own script averages over energy, so counts and shares are approximate.", "A shell's centre is the mean energy of the middle 80% of its filled states, over all its element's atoms, and its marks are the means around their 10% and 90% points. Its count includes its share of the bonds, so a formally empty shell has one too.", "Energies are from the Fermi level, and states are counted down to −12 eV, or −17 for K 3p and Br 4p. A shell may have gaps between its marks, so its centre is a mean and needn't be a level. Weight in a distant band can pull a mark far out, and the centre too.", "The U lowers the filled states of the shell that it acts on and raises the empty ones, so these figures depend on its size.", "Densities of states are of both spins, and are converged to about 5%, except beside narrow peaks and in dips. Those at the Fermi level are averaged over about 0.1 eV, so beside a steep edge they take in its tail.", "The empty d shell of K isn't projected on, though those of Ca, Sr and Ba are. So the other atoms' figures take in part of that weight, and can read up to about a fifth higher than they would beside one of those three.", "The rest of the states lies in shells that aren't named, such as most elements' outer s, or in no orbital, as between the atoms. Most metals' empty p shells aren't projected on, so their neighbours' counts and shares take in part of that weight.", "These states are calculated without spin–orbit coupling, which would split Br 4p.", "The remaining notes are on the crystal's structure and ground state.", "r²SCAN+U+rVV10 can choose the wrong magnetic order, or give one to a crystal that really has none."], "caution": "The crystal's structure or ground state is in some doubt; see the notes after the results.", "structure": {"cell": {"a": 5.777, "b": 6.106, "c": 10.353, "alpha": 73.76, "beta": 86.69, "gamma": 86.76}, "sites": [["K", "1a", 0, 0, 0], ["Cu", "2i", 0.4992, 0.4313, 0.6787], ["Pd", "1b", 0, 0, 0.5], ["Br", "2i", 0.2009, 0.7285, 0.6972], ["Br", "2i", 0.2338, 0.9072, 0.3067], ["Br", "2i", 0.2685, 0.3144, 0.5026], ["Br", "2i", 0.4669, 0.2975, 0.9138]], "relaxed_in": "r²SCAN+U+rVV10 (U = 3 eV on Cu)", "starting_structure": "a calculated one from the Alexandria database"}, "values": {"filled_shells": {"K 3p": {"electrons_per_atom": 6.0, "centre_eV": -12.95, "lower_mark_eV": -13.0, "upper_mark_eV": -12.9}, "Cu 3d": {"electrons_per_atom": 9.6, "centre_eV": -3.16, "lower_mark_eV": -4.4, "upper_mark_eV": -1.4}, "Pd 4d": {"electrons_per_atom": 8.7, "centre_eV": -3.34, "lower_mark_eV": -5.1, "upper_mark_eV": -1.2}, "Br 4p": {"electrons_per_atom": 5.4, "centre_eV": -2.43, "lower_mark_eV": -4.9, "upper_mark_eV": -0.8}}, "states_at_the_fermi_level_per_eV_per_atom": 0.32, "mean_states_per_eV_per_atom_in_ranges_from_the_fermi_level": {"−1.5 to 0 eV": 1.04, "−0.3 to 0 eV": 0.28, "0 to 0.3 eV": 0.26, "0 to 1.5 eV": 0.28}, "shares_at_the_fermi_level_percent": {"Br 4p": 60, "Cu 3d": 23, "Pd 4d": 13, "the rest": 4}, "states_at_the_fermi_level_per_eV_per_atom_of_its_element": {"Cu 3d": 0.44, "Pd 4d": 0.51, "Br 4p": 0.29}}, "ground_state": {"method": "r²SCAN+U+rVV10", "program": "our DFT code", "energy_above_hull_meV_per_atom": 100, "magnetic_order": "antiferromagnetic"}, "notes_on_the_results": {"notes": ["Within 1.5 eV of the Fermi level the density of states, per eV and atom and averaged over about 0.1 eV, is highest (1.78) at −1.05 eV. It stays above half of that from −1.83 to −0.68 eV, which reaches beyond those 1.5 eV. Within 1.5 eV of the Fermi level it is lowest (0.000) at the upper end of that range.", "The remaining notes are on the crystal's structure and ground state.", "The electrons with a U may settle in several states, and this is the lowest that a search found in this cell.", "The crystal comes out as a metal with its U, which suits insulators: a U favours moments, and an order of charges or orbitals that would open a gap can be missed."]}, "run_times": {"this_property": ["Our DFT code, r²SCAN+U+rVV10 single point with density of states (24 atoms, 96 k-points, 539-point k-mesh for the density of states, spin-polarised): 12 min on 16 vCPUs (Intel Xeon)."]}}